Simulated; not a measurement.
{"formula": "SrPdCuP2", "space_group": "I-4m2", "property": "relaxed structure and formation energy", "method": {"name": "r²SCAN", "program": "dft", "known_error": "On compounds other than oxides and halides in our tests, it missed measured formation enthalpies by 0.06 eV per atom and volumes by 1.6% on average. Its competing phases and elements may have used one too. Put on one zero, their energies agreed within 0.13 meV per atom in nine of ten, but about one magnetic run in fifty ended in another state."}, "notes": ["A learned potential took the relaxation's first steps, and DFT finished it. No distortion of lower symmetry was looked for, except any that an order of spins or orbitals brings, so the crystal may be unstable against one.", "The hull is built from a list of measured and predicted phases of these elements, in the same method. Most of those were relaxed by a learned potential and then loosely by DFT, which in a few left the potential's cell as it was.", "In our tests the cohesive energies of 22 transition metals missed by 0.4 eV per atom on average, and a compound carries its elements' errors in proportion.", "The states at the Fermi level are averaged over about 0.1 eV.", "Our list of phases has no other structure of this formula, so none was compared."], "values": {"formation_energy_eV_per_atom": -0.782, "energy_above_hull_meV_per_atom": 6, "cohesive_energy_eV_per_atom": 4.09, "band_gap_eV": 0.0, "states_at_fermi_level_per_eV_per_atom": 0.23, "unenhanced_sommerfeld_coefficient_mJ_per_K2_per_mol_of_atoms": 0.53, "density_g_per_cm3": 6.2, "volume_Å3_per_atom": 17.13, "magnetic_order": "none", "dimensions_of_bonding": 3, "is_polar": false, "nearest_neighbours_Å": {"P–P": 2.29, "Cu–P": 2.47, "Pd–P": 2.47, "Sr–P": 3.16}, "neighbours": {"Sr": "8 P at 3.16 Å [2 more P at 3.79 Å]", "Pd": "4 P at 2.47 Å and 4 Cu at 2.95 Å [PdP₄ tetrahedron, angles 107 to 115°]", "Cu": "4 P at 2.47 Å and 4 Pd at 2.95 Å [CuP₄ tetrahedron, angles 107 to 115°]", "P": "1 P at 2.29 Å, 2 Pd at 2.47 Å, 2 Cu at 2.47 Å and 4 Sr at 3.16 Å"}, "shortest_distances_of_other_pairs_Å": {"Sr–Pd": 3.23, "Sr–Cu": 3.23}, "lowest_mixture_of_other_formulas": [{"formula": "SrCuP", "space_group": "P6_3/mmc", "share_of_atoms": 0.3, "formation_energy_eV_per_atom": -0.958, "structure_is_from": "the Materials Project"}, {"formula": "Sr2Pd4P3", "space_group": "I-4m2", "share_of_atoms": 0.3, "formation_energy_eV_per_atom": -0.967, "structure_is_by_analogy": true}, {"formula": "PdP2", "space_group": "C2/c", "share_of_atoms": 0.2, "formation_energy_eV_per_atom": -0.497, "structure_is_from": "the Materials Project"}, {"formula": "SrCu3P2", "space_group": "C2/m", "share_of_atoms": 0.2, "formation_energy_eV_per_atom": -0.556, "structure_is_from": "Alexandria"}], "energy_above_that_mixture_meV_per_atom": 6}, "structure": {"cell": {"a": 4.167, "c": 9.861}, "sites": [["Sr", "2a", 0, 0, 0], ["Pd", "2c", 0, 0.5, 0.25], ["Cu", "2d", 0, 0.5, 0.75], ["P", "4e", 0, 0, 0.3839]], "relaxed_in": "r²SCAN", "before_relaxation": {"source": "a calculated one from the Alexandria database", "space_group": "I-4m2", "cell": {"a": 4.203, "c": 9.869}, "sites": [["Sr", "2a", 0, 0, 0], ["Pd", "2c", 0, 0.5, 0.25], ["Cu", "2d", 0, 0.5, 0.75], ["P", "4e", 0, 0, 0.3833]]}}, "notes_on_the_results": {"notes": ["Through its 8 P, Sr shares faces with 4 Sr, edges with 4 Sr, 4 Pd and 4 Cu, and corners with 8 Pd and 8 Cu. Through its 4 P, Pd shares edges with 4 Sr and 4 Cu, and corners with 8 Sr and 4 Pd (Pd–P–Pd 115°). Through its 4 P, Cu shares edges with 4 Sr and 4 Pd, and corners with 8 Sr and 4 Cu (Cu–P–Cu 115°).", "The formation energy is relative to fcc Sr (ferromagnetic in r²SCAN, unlike the real metal; the moments lower that metal by about 8 meV per Sr atom), fcc Pd (ferromagnetic in r²SCAN, unlike the real metal; the moments lower that metal by about 10 meV per Pd atom), fcc Cu and black P (measured enthalpies usually start from red P or else from white P, which lies higher).", "No lower state came from starting with parallel spins."]}, "run_times": {"relaxation_and_ground_state": ["The learned potential PET-MAD, first guess at the structure, which DFT may not use (5 atoms): 14 s on 4 vCPUs (AMD EPYC).", "r²SCAN single point, 5 runs (5 atoms): from 6 s (400 k-points, light settings) to 13 s (1,125 k-points) on 4 vCPUs (AMD EPYC), summing to 47 s.", "r²SCAN relaxation (5 atoms, 512 k-points, 5 steps): 14 s on 4 vCPUs (AMD EPYC).", "r²SCAN single point with band energies (5 atoms, 512 k-points, bands at 284 k-points): 28 s on 4 vCPUs (AMD EPYC).", "Together these used 6.9 vCPU-minutes."]}}